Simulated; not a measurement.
{"formula": "YbHgPb", "space_group": "P6_3/mmc", "property": "optical response and colour of a metal", "method": {"name": "r²SCAN", "program": "dft", "known_error": "In our tests on 21 metals, its reflectance near 633 nm missed the measured one by 4 percentage points in the median, but by 19 to 28 in copper, TiN and AuAl₂, and in an earlier test by 38 in VN."}, "notes": ["The spectrum is that of independent particles, without local fields or spin–orbit coupling. The free electrons' damping isn't calculated, but taken as 0.1 eV. The transitions between bands are smeared by 0.1 eV, and their lifetimes, which would smooth peaks and dips, are left out.", "A reflectance is a flat surface's at normal incidence, and the colour is that of its mirror reflection in daylight. They and ε are means over polarisations. The film is free-standing and has that mean ε, and the sunlight is AM1.5G. The sphere is far smaller than the wavelength, and a value for a range is a mean over photon energy.", "Correlation, which makes the electrons of a narrow f band heavier, is left out, so the real plasma energies are probably lower. r²SCAN misplaces the f levels of Yb, so the transitions from or to them are unreliable.", "The lowest plasmon is taken as the first energy at which ε₁ rises through zero with an ε₂ under 2, or under 5 if that zero is sharp. The strongest peak of energy loss can lie far higher. Over 8 eV ε₁ often grazes zero, so the plasmon can be many eV wide, and another zero could have counted. Its energy hasn't been tested against measurement.", "The remaining notes are on the crystal's structure and ground state.", "A real form can lie above another if it is made at high pressure or temperature. DFT can also misrank two forms, as r²SCAN puts rutile above anatase, and hcp Co above bcc.", "r²SCAN binds trivalent Yb too weakly, by about 0.6 eV for each Yb atom beyond its usual error, and divalent YbCl₂ by 0.4, in our tests against measurement. It also puts Yb's filled 4f levels too high, which narrows the gap of a compound of divalent Yb or closes it."], "caution": "The crystal's structure or ground state is in some doubt; see the notes after the results.", "values": {"unscreened_plasma_energy_of_free_electrons_eV": 5.04, "polarisation_of_plasmon_and_onset": "none, as they are those of the mean ε", "lowest_plasmon_eV": 10.13, "interband_onset_eV": null, "reflectance_percent": {"450 nm": 62, "550 nm": 62, "633 nm": 63, "650 nm": 64}, "permittivity_at_633_nm": {"ε1": -8.6, "ε2": 18}, "interband_ε2": {"0.5 eV": 85, "0.75 eV": 54, "1 eV": 35, "1.25 eV": 28, "1.5 eV": 28, "2 eV": 17, "3 eV": 13, "5 eV": 4.5}, "plasmonic_quality_−ε1/ε2_at_633_nm": 0.47, "colour_CIELAB": {"L*": 83, "a*": 0, "b*": 1, "C*": 1}, "sunlight_absorbed_by_an_opaque_piece_percent": 33, "daylight_through_a_10_nm_film_percent": 24, "width_of_hyperbolic_range_eV": 0.0, "absorption_of_a_small_sphere_in_water_um2_per_um3": {"400 to 700 nm": 17, "700 to 1350 nm": 4.5}, "mean_interband_ε2_from_800_to_2500_nm": 44}, "structure": {"cell": {"a": 5.083, "c": 7.201}, "sites": [["Yb", "2a", 0, 0, 0], ["Hg", "2c", "1/3", "2/3", 0.25], ["Pb", "2d", "1/3", "2/3", 0.75]], "relaxed_in": "r²SCAN", "starting_structure": "a calculated one from the Materials Project"}, "ground_state": {"method": "r²SCAN", "program": "dft", "energy_above_hull_meV_per_atom": 111, "magnetic_order": "none"}, "notes_on_the_results": {"notes": ["The free electrons' plasma energy is 5.04 eV (5.0 across c and 5.1 along c). With the transitions between bands, the lowest plasmon lies at 10.13 eV, where the mean ε₁ rises through zero and ε₂, with the free electrons' part, is 1.0. By axis, the lowest plasmons are: none under 8 eV across c and 6.65 eV along c.", "Up to 8 eV, the mean ε₂ of the transitions between bands has a local peak of 2.2 at 7.1 eV. It is already over 1 at 0.3 eV, the lowest energy that is looked at, so no onset is given. A clear window, in which it stays under 1 just above the plasmon, is looked for only where the plasmon lies under 5 eV.", "At 633 nm, by axis, ε is −4.8 + 19i across c and −16 + 16i along c. Depending on the polarisation, it reflects 58% across c and 74% along c, a contrast of 15 points by the unrounded values.", "The absorption of a small sphere of it in water has no strong, clear peak between 0.5 and 5 eV, but rises to 107 μm² per μm³ by 5 eV. The sphere's plasmon needs ε₁ near −3.5 and a small ε₂.", "From 6.65 eV to 6.98 eV, ε₁ is negative for one polarisation and positive for another. But to count as hyperbolic it has to be larger in size than ε₂ in both, and no such range is 0.05 eV wide. Within that stretch it comes nearest at 6.80 eV, where ε is −2.4 + 1.4i across c and 0.76 + 2.7i along c.", "The remaining notes are on the crystal's structure and ground state.", "Another structure of this formula, one built by analogy with a form of EuHgPb, in space group P6_3mc, lies 77 meV per atom below the crystal.", "Spin–orbit coupling takes the ground state's density of states at the Fermi level from 0.74 to 1.58 per eV per atom. So large a change may come from a sharp peak, and is then unreliable."]}, "run_times": {"this_property": ["r²SCAN single point with independent-particle optics (6 atoms, 486 k-points, 55 empty bands): 23 min on 4 vCPUs (AMD EPYC)."]}}